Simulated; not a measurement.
{"material": "amorphous Si₇₅Zr₂₅ oxynitride with 56% N", "family": "silicate glasses and oxynitrides", "design": {"base": "Si", "second": "Zr", "second_percent": 25, "third": null, "third_percent": 0, "fourth": null, "fourth_percent": 0, "nitrogen": 56}, "nominal_atomic_percent": {"N": 34.15, "O": 26.83, "Si": 29.27, "Zr": 9.76}, "method": "One cell of this glass, which learned potentials quenched from the melt and DFT then relaxed. One cell's values scatter about the glass's. Springs kept the hot anions from pairing. So fast a quench leaves more disorder than a real glass has, and the composition may really crystallise or unmix. VASP then calculated the cells in r²SCAN+rVV10 at one k-point, without spin. A cell counts as relaxed if no force is over 0.15 eV/Å. A learned potential proposes how the ions follow a strain or a field, and directions in which it slides are pinned. That can leave one cell's modulus a fifth too high. The moduli are Voigt's averages, an upper bound. Neighbours are counted within 1.32 times the cation's usual distance to its three nearest anions, and their means are over the cations. The mean bond length averages each kind of bond's median. The formation energy is from the elements' crystals and molecules, whose runs had their own cutoff and k-meshes, with no correction. The electrons' responses are plain r²SCAN's. The spectrum is of independent electrons on a finer mesh, with the empty bands raised by HSE06's shift. Tauc's line is fitted where α is 30,000 to 200,000 per cm, and no gap is given where it ends well below the cells' lowest transitions. The index is at 633 nm, from ε∞ in a finite field, with that spectrum's dispersion.", "check_against_measurements": {"summary": "Against measurements on dense films and bulk glasses of oxides and oxynitrides, this method's mean error, and its root-mean-square error in a change, were: density 1% low and 5% (45 cases); Young's modulus 18% low and 21% (29 cases); index 1% high and 3% (34 cases); dielectric constant κ 3% low and 37% (76 cases); Tauc gap 13% low and 23% (31 cases, and 1 with no value). Over amorphous materials of all sorts, they were 1% high and 2% for 50 bond lengths, and 1% high and 13% for 53 coordination numbers. No formation energy or thermal conductivity was compared.", "properties": {"density": {"bar": "met", "least_change_taken_as_resolved": "12%"}, "Young's modulus": {"bar": "missed, with an error in a change of 21% (23% among films), against a bar of 11% and 64% for predicting no change", "least_change_taken_as_resolved": "26%"}, "refractive index": {"bar": "missed, with an error in a change of 4.1% among films, against a bar of 3.5% and 19% for predicting no change", "least_change_taken_as_resolved": "7%"}, "dielectric constant κ": {"bar": "missed, with an error in a change of 37% (45% among films), against a bar of 15% and 90% for predicting no change", "least_change_taken_as_resolved": "45%"}, "Tauc gap": {"bar": "missed, with an error in a change of 23%, against a bar of 9% and 39% for predicting no change", "least_change_taken_as_resolved": "26%"}, "mean bond length": {"bar": "missed, with an error in a change of 2.7% among films, against a bar of 2% and 22% for predicting no change", "least_change_taken_as_resolved": "4%"}, "mean coordination number": {"bar": "missed, with an error in a change of 13% (15% among films), against a bar of 10% and 69% for predicting no change", "least_change_taken_as_resolved": "17%"}}}, "atoms_in_the_cell": {"N": 34, "O": 25, "Si": 29, "Zr": 9}, "density_g_per_cm3": 3.621, "youngs_modulus_gpa": 159.346, "mean_coordination": 4.395, "mean_bond_length_angstrom": 1.847, "formation_energy_ev_per_atom": -1.937, "bulk_modulus_gpa": 105.055, "shear_modulus_gpa": 63.881, "failures": [], "structure_from_the_learned_potential": {"cubic_cell_side_angstrom": 10.518, "positions_angstrom": {"N": [[0.496, 8.745, 2.254], [5.317, 5.383, 5.494], [6.906, 8.635, 9.867], [2.41, 6.25, 5.658], [5.115, 9.7, 1.587], [5.469, 2.643, 4.476], [9.335, 7.789, 0.133], [3.611, 7.708, 0.048], [6.458, 2.625, 9.24], [1.241, 3.668, 4.772], [5.197, 4.951, 8.676], [8.703, 2.89, 0.218], [3.529, 4.437, 3.549], [1.094, 6.136, 3.299], [2.831, 1.195, 5.344], [7.876, 6.638, 5.295], [4.148, 2.142, 1.729], [1.273, 0.692, 3.274], [3.744, 4.794, 0.77], [8.095, 9.465, 1.849], [5.268, 10.338, 5.787], [2.714, 5.473, 8.999], [4.506, 0.413, 9.742], [7.462, 4.483, 7.141], [8.811, 7.107, 2.932], [8.527, 7.392, 8.169], [8.83, 3.569, 4.656], [3.249, 8.192, 2.935], [1.222, 5.974, 0.461], [2.693, 10.129, 0.996], [1.687, 8.884, 4.95], [6.531, 0.501, 3.619], [1.416, 3.578, 2.01], [7.675, 5.371, 10.061]], "O": [[9.593, 4.801, 1.843], [6.206, 8.025, 3.77], [1.488, 2.526, 7.21], [9.42, 2.601, 7.261], [3.657, 2.82, 9.42], [10.149, 5.759, 6.111], [0.269, 0.658, 0.865], [3.062, 7.87, 7.466], [3.544, 3.755, 6.14], [7.047, 4.018, 1.937], [0.869, 3.563, 9.679], [4.725, 1.734, 7.338], [0.43, 7.909, 7.139], [8.396, 9.314, 4.478], [10.429, 5.696, 8.591], [8.619, 0.608, 9.651], [8.439, 9.828, 7.393], [6.74, 0.903, 0.782], [7.349, 1.774, 6.137], [0.242, 0.67, 8.382], [1.036, 9.025, 9.506], [9.003, 1.214, 3.121], [5.977, 7.041, 7.162], [0.2, 0.79, 5.655], [2.927, 10.317, 7.496]], "Si": [[1.086, 5.121, 9.458], [2.253, 2.796, 5.817], [8.26, 3.169, 6.21], [2.102, 5.143, 4.38], [6.768, 4.349, 8.757], [0.157, 1.604, 7.072], [8.113, 10.423, 3.291], [4.608, 4.041, 4.837], [3.946, 4.377, 9.616], [9.365, 8.21, 1.765], [2.901, 6.208, 0.156], [6.746, 5.838, 6.223], [7.81, 7.802, 4.093], [1.517, 0.127, 4.838], [1.869, 7.748, 6.285], [4.107, 0.629, 0.873], [3.669, 8.691, 1.393], [9.901, 6.649, 7.408], [3.183, 3.649, 2.006], [6.751, 9.651, 0.791], [8.051, 7.09, 9.825], [4.882, 1.858, 8.939], [1.588, 7.937, 3.36], [3.912, 0.579, 6.527], [0.721, 5.138, 1.825], [1.174, 10.298, 1.857], [8.235, 4.381, 0.886], [6.186, 1.233, 5.168], [7.598, 1.755, 10.158]], "Zr": [[9.393, 5.503, 4.321], [10.379, 1.943, 10.005], [4.036, 5.998, 7.125], [9.644, 9.32, 9.009], [2.871, 9.317, 9.201], [4.918, 9.371, 3.841], [6.894, 8.821, 7.717], [6.112, 2.355, 2.533], [0.058, 2.476, 3.43]]}}, "structure_relaxed_by_dft": {"cubic_cell_side_angstrom": 10.483, "positions_angstrom": {"N": [[0.519, 8.719, 2.223], [5.335, 5.347, 5.476], [6.845, 8.566, 9.869], [2.424, 6.27, 5.614], [5.111, 9.649, 1.598], [5.454, 2.601, 4.468], [9.317, 7.76, 0.114], [3.62, 7.677, 0.04], [6.424, 2.617, 9.213], [1.229, 3.685, 4.745], [5.176, 4.938, 8.636], [8.652, 2.861, 0.245], [3.54, 4.416, 3.533], [1.104, 6.123, 3.277], [2.805, 1.208, 5.31], [7.909, 6.613, 5.293], [4.186, 2.138, 1.722], [1.238, 0.706, 3.233], [3.729, 4.774, 0.752], [8.085, 9.424, 1.842], [5.234, 10.268, 5.808], [2.688, 5.45, 8.946], [4.538, 0.394, 9.69], [7.453, 4.484, 7.138], [8.828, 7.064, 2.917], [8.452, 7.377, 8.142], [8.797, 3.554, 4.658], [3.251, 8.15, 2.937], [1.209, 5.966, 0.455], [2.711, 10.102, 0.988], [1.654, 8.874, 4.934], [6.502, 0.451, 3.65], [1.429, 3.556, 2.005], [7.638, 5.346, 10.049]], "O": [[9.576, 4.735, 1.869], [6.242, 7.976, 3.769], [1.467, 2.531, 7.186], [9.376, 2.604, 7.281], [3.624, 2.794, 9.374], [10.162, 5.735, 6.113], [0.264, 0.652, 0.813], [3.057, 7.859, 7.438], [3.524, 3.776, 6.114], [7.011, 4.032, 1.967], [0.847, 3.555, 9.662], [4.692, 1.745, 7.289], [0.405, 7.901, 7.139], [8.449, 9.287, 4.45], [10.345, 5.689, 8.588], [8.564, 0.585, 9.61], [8.323, 9.802, 7.36], [6.702, 0.884, 0.804], [7.32, 1.764, 6.157], [0.216, 0.633, 8.307], [1.041, 9.009, 9.492], [8.902, 1.262, 3.055], [5.937, 7.052, 7.097], [0.172, 0.859, 5.578], [2.857, 10.311, 7.472]], "Si": [[1.061, 5.115, 9.421], [2.231, 2.81, 5.792], [8.223, 3.168, 6.211], [2.119, 5.14, 4.354], [6.749, 4.341, 8.746], [0.138, 1.608, 7.03], [8.087, 10.383, 3.275], [4.618, 4.016, 4.816], [3.919, 4.353, 9.567], [9.36, 8.174, 1.744], [2.889, 6.191, 0.15], [6.752, 5.833, 6.204], [7.852, 7.77, 4.086], [1.494, 0.146, 4.794], [1.847, 7.744, 6.27], [4.142, 0.621, 0.873], [3.667, 8.65, 1.395], [9.82, 6.632, 7.389], [3.201, 3.629, 1.991], [6.73, 9.588, 0.809], [8.001, 7.071, 9.803], [4.866, 1.852, 8.892], [1.587, 7.912, 3.345], [3.864, 0.581, 6.501], [0.734, 5.116, 1.815], [1.178, 10.272, 1.813], [8.203, 4.36, 0.906], [6.164, 1.202, 5.189], [7.552, 1.736, 10.132]], "Zr": [[9.42, 5.464, 4.322], [10.319, 1.935, 9.926], [4.027, 5.968, 7.083], [9.623, 9.262, 8.939], [2.876, 9.289, 9.171], [4.916, 9.288, 3.868], [6.771, 8.834, 7.74], [6.156, 2.326, 2.551], [0.05, 2.47, 3.384]]}}, "run_times": ["melt and quench on the learned potential PET-MAD-S 1.6 (with VASP's single points, to correct its pressure), 6 runs (97 to 100 atoms): 6,926 to 7,332 s each on 4 vCPUs (AMD EPYC).", "r²SCAN+rVV10 relaxation in VASP, 6 runs (97 to 100 atoms): 286 to 641 s each on 16 vCPUs (AMD EPYC, Intel Xeon).", "r²SCAN response to a field in VASP, 4 runs (100 atoms): 1,578 to 2,002 s each on 16 vCPUs (AMD EPYC).", "r²SCAN+rVV10 force constants in VASP, 4 runs (100 atoms): 482 to 658 s each on 16 vCPUs (AMD EPYC).", "r²SCAN+rVV10 elastic constants in VASP, 6 runs (97 to 100 atoms): 551 to 1,162 s each on 16 vCPUs (AMD EPYC, Intel Xeon).", "HSE06 levels in VASP, 4 runs (100 atoms): 131 to 230 s each on 16 vCPUs (AMD EPYC, Intel Xeon).", "r²SCAN optical spectrum in VASP, 4 runs (100 atoms): 516 to 805 s each on 16 vCPUs (AMD EPYC, Intel Xeon)."]}